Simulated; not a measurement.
{"formula": "Rb2MnO4", "space_group": "Pnma", "property": "effective masses", "method": {"name": "r²SCAN+U without spin–orbit coupling or phonons, as the bare bands' conductivity masses, averaged over each edge's carriers at 300 K", "program": "The DFT code and BoltzTraP2 26.3.1"}, "notes": ["A carrier's mass is the harmonic mean over directions.", "The distance to the next band is the least at one k-point, among the states within 0.1 eV of the edge.", "A density-of-states mass is that of one band with both spins which would hold as many carriers.", "The moments are held in their order, which a real crystal may have lost at 300 K. Another order, even of nearly the same energy, can halve or double a heavy mass.", "These masses can depend strongly on the U, and with the same U two codes differed by a quarter in one of our tests. Real carriers in such a crystal may hop as small polarons, which are left out.", "The remaining notes are on the crystal's structure and ground state.", "In our tests on oxides, the gap in r²SCAN with a U missed measured ones by 0.5 eV on average, and was about as often too wide as too narrow.", "r²SCAN+U can choose the wrong magnetic order, or give one to a crystal that really has none."], "caution": "Some of these results are doubtful; see the notes after them.", "structure": {"cell": {"a": 7.993, "b": 6.024, "c": 10.67}, "sites": [["Rb", "4c", 0.0163, 0.25, 0.1951], ["Rb", "4c", 0.3338, 0.25, 0.9094], ["Mn", "4c", 0.2661, 0.25, 0.579], ["O", "4c", 0.2066, 0.25, 0.4314], ["O", "4c", 0.4705, 0.25, 0.5848], ["O", "8d", 0.1901, 0.0294, 0.6487]], "relaxed_in": "r²SCAN+U (U = 1.7 eV on Mn)", "starting_structure": "a calculated one from the Materials Project"}, "values": {"electron_mass_mₑ": 5.1, "electron_masses_by_direction_mₑ": {"along b": 3.7, "along a": 4.5, "along c": 11}, "electron_density_of_states_mass_mₑ": 2.8, "effective_density_of_conduction_states_at_300_K_per_cm3": 1.2e+20, "conduction_bottom_at": "Γ", "distance_to_the_next_conduction_band_of_its_spin_eV": 0.0, "distance_to_the_conduction_bottom_of_the_other_spin_eV": 0.9, "hole_mass_mₑ": 6.0, "hole_masses_by_direction_mₑ": {"along b": 3.0, "along a": 12, "along c": 13}, "hole_density_of_states_mass_mₑ": 4.0, "effective_density_of_valence_states_at_300_K_per_cm3": 2e+20, "valence_top_at": "Γ", "distance_to_the_next_valence_band_of_its_spin_eV": 0.0, "distance_to_the_valence_top_of_the_other_spin_eV": 1.57}, "ground_state": {"method": "r²SCAN+U", "program": "dft", "energy_above_hull_meV_per_atom": 0, "magnetic_order": "ferromagnetic", "kind_of_order_is_decided_in_this_method": false}, "notes_on_the_results": {"notes": ["The gap of these bands, 0.35 eV, is well under HSE06's, 1.90, but HSE06 can overstate the gaps of such compounds, so either may be the nearer.", "The real crystal may be a metal, without these band edges.", "The remaining notes are on the crystal's structure and ground state.", "The magnetic order is undecided, since the lowest states are too close to rank with confidence.", "The gap depends on the order: in r²SCAN+U and on the same k-points, another state, with opposed spins and no net moment, has a gap that is 0.27 eV wider."], "on_the_method": {"known_error": "We have no test on magnets or on bands as narrow as its electrons' and holes', whose masses depend strongly on the functional and the U, and whose real carriers often hop as small polarons."}}, "run_times": {"this_property": ["r²SCAN+U single point with band energies, 5 runs (28 atoms, 96 k-points, spin-polarised): from 38 s (bands at 26 k-points) to 2.1 min (bands at 320 k-points) on 16 vCPUs (AMD EPYC), summing to 6.6 min.", "BoltzTraP2, band interpolation and Boltzmann transport (28 atoms, 8 bands, 165 irreducible k-points): 3 s on 4 vCPUs (Intel Xeon).", "Together these used 1.8 vCPU-hours."]}}